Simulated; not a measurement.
{"fragment": "NHN", "formula": "HN2", "face": "Mo(111)", "about": "Part of a network of reactions for the thermal atomic layer deposition of Mo on itself. The slab was cut from the crystal at rev-vdW-DF2's lattice (a = 3.149 Å), and is 9.7 Å thick, with its lowest 50% of atoms held. In rev-vdW-DF2 its surface energy is 8% above that of the lowest face that was tried, (110). In rev-vdW-DF2's tests of this slab with Cl, CO and an adatom, a finer k-mesh than the energies' moved an energy of adsorption by up to 0.03 eV (1.5%), a wider cell (where the site was the same) by 0.010 eV (0.6%), and more held layers by 0.06 eV (3.7%), where the percentages are of those energies' mean size.", "method": "Plane-wave PAW DFT. rev-vdW-DF2 made the structures and vibrations, from starts that learned potentials proposed, and r²SCAN+rVV10, optB88-vdW and RPBE are single points on those structures. optB88-vdW is close kin to rev-vdW-DF2, so their agreement shows little, and RPBE has no dispersion, so it binds large fragments too weakly. A star marks what is adsorbed. Each fragment is alone in its cell on a clean face, where a film that grows is crowded and rough. Energies are electronic, with no zero-point energy unless they say so. The slab is Mo84, with its lowest 42 atoms held, in a cell of 1.20 nm² by 25 Å, with a dipole correction. Its k-mesh is 2×2 shifted for structures and 3×3 shifted for energies, which are extrapolated from a Gaussian smearing of 0.2 eV. Each energy had a search for lower electronic states. rev-vdW-DF2's also tested for a magnet, and the other methods have spin only where it found one. Free molecules and solids were relaxed in rev-vdW-DF2 too, in cells and meshes of their own, and each method has one cutoff for them and the slab. Atoms count as bonded within 1.22 times the sum of their covalent radii plus 0.1 Å, and hollows of different stacking aren't told apart. Wavenumbers are with the slab held still, so by the reduced mass the stretch of a bond to one of its atoms is too low, by up to about half where that atom is much the lighter.", "search": "The learned potential PET-MAD relaxed 40 starts, which were made by docking it at random sites. It then tried 16 changes to the lowest. Another learned potential relaxed 96 more starts. DFT relaxed 4 of the proposed structures.", "known_errors": ["Against 9 binding energies of H, O and small molecules on Ru, Rh and Ir, derived from measurements, the mean absolute error was 0.33 eV (29% of the mean size) in rev-vdW-DF2, 0.49 (43%) in r²SCAN+rVV10, 0.33 (29%) in optB88-vdW and 0.29 (25%) in RPBE. In rev-vdW-DF2, all of them were too strong. RPBE's error is mostly that of NH₃ and two alkanes, which it binds too weakly or not at all. In rev-vdW-DF2, 7 differences between them of over 0.2 eV (0.61 on average) were 25% off, and 100% had the right sign. So rev-vdW-DF2 missed our pass mark (0.2 eV and 25%, with differences under 50% off and 85% right in sign). Trends between faces are barely tested. No measured case had a halogen, a precursor or a large ligand, or was on Mo or a compound.", "A random 75 early fragments were searched again, about three times as hard and from another seed. In rev-vdW-DF2 that found a state over 0.1 eV lower (3% of a mean formation energy) in 6 of them, by at most 0.8 eV. The larger ones among them had had about 50 to 65 starts on PET-MAD, where later ones have 112."], "first_starts_that_became_something_else_on_PET-MAD": {"N2* + H*": 3}, "formation_energy_eV": {"reaction": "2 NH3(g) → NHN* + 2.5 H2(g)", "rev-vdW-DF2": 0.3, "r²SCAN+rVV10": 0.45, "optB88-vdW": 0.29, "RPBE": 1.28, "range": "0.99 eV, 171% of their mean size (0.16 eV without RPBE)", "signs": "agree"}, "in_rev-vdW-DF2": {"bonded": "N to 4 Mo; N to 3 Mo", "bonds_to_the_slab_Å": {"N1–Mo(s)": [2.12, 2.19, 2.23, 2.29], "N2–Mo(s)": [2.29, 2.37, 2.37]}, "own_bonds_Å": {"N1–N2": 1.47, "N2–H3": 1.03}, "bader_charge_e": -1.41, "bader_charges_e": {"N1": -0.92, "N2": -0.84, "H3": 0.35}, "work_function_eV": {"clean": 4.27, "with_it": 4.03}, "d_band_centre_of_the_bonded_atoms_when_clean_eV": -0.16, "largest_move_of_a_slab_atom_Å": 0.19, "wavenumbers_cm-1": "233 251 353 374 423 700 709 1194 3233", "poses_and_their_eV_above_it_on_the_structures_mesh": [["N to 4 Mo; N to 3 Mo", 0.0], ["N to 3 Mo; N to 2 Mo", 0.01], ["N to 2 Mo; N to 1 Mo", 0.14], ["N to 2 Mo (×2)", 0.18]], "structure_Å": "N1 0.00 0.00 0.42; N2 1.21 0.61 1.00; H3 1.14 0.65 2.03; Mo(s) 0.68 -0.15 -1.58; Mo(s) -1.96 0.40 -0.68; Mo(s) -0.13 2.19 0.01; Mo(s) -0.89 -1.95 0.01; Mo(s) 2.39 1.84 -0.65; Mo(s) 3.01 -0.59 0.04"}, "run_times": ["a search for a fragment's poses with the learned potential PET-MAD (87 atoms): 123 s on 16 vCPUs (AMD EPYC).", "relaxations with a learned potential, and not DFT (87 atoms): 17 s on one shared H100.", "rev-vdW-DF2 relaxation of a slab, 5 runs (84 to 87 atoms): 71 to 222 s each on 16 vCPUs (AMD EPYC, Intel Xeon).", "rev-vdW-DF2 single point on a slab, with a search for lower electronic states, 4 runs (84 to 87 atoms): 55 to 929 s each on 16 vCPUs (AMD EPYC, Intel Xeon).", "r²SCAN+rVV10 single point on a slab, with a search for lower electronic states, 2 runs (84 to 87 atoms): 181 to 183 s each on 16 vCPUs (AMD EPYC).", "optB88-vdW single point on a slab, with a search for lower electronic states, 2 runs (84 to 87 atoms): 81 to 95 s each on 16 vCPUs (AMD EPYC, Intel Xeon).", "RPBE single point on a slab, with a search for lower electronic states, 2 runs (84 to 87 atoms): 68 to 168 s each on 16 vCPUs (Intel Xeon).", "rev-vdW-DF2 force constants of an adsorbate by finite differences in the DFT code (87 atoms): 302 s on 16 vCPUs (AMD EPYC)."]}